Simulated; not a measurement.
{"formula": "K2Pt(OH)6", "space_group": "P-3", "property": "spin–orbit splittings at the band edges", "method": {"name": "r²SCAN with spin–orbit coupling", "program": "dft", "known_error": "In our tests on 11 semiconductors with no atom heavier than tellurium, r²SCAN's split-off energies were typically 5% under the measured ones (in Carrier and Wei, arXiv:cond-mat/0403409), while its gaps are usually too narrow, and its spin splittings have had only one test against measurement (Sakano et al., arXiv:1205.3005)."}, "notes": ["The bands, and so the gap, were made self-consistent with spin–orbit coupling, with no atom moved.", "The crystal has an inversion, which with time reversal keeps every level twofold, so no band's spins are split.", "Coordinates of k are in the reciprocal axes of the conventional cell.", "The remaining notes are on the crystal's structure and ground state.", "In our tests on compounds of Rh, Ir, Pd, Pt or Au with oxygen or a halogen, the gap in r²SCAN+rVV10 was typically 30 to 50% narrower than HSE06's, which may itself be too wide."], "structure": {"cell": {"a": 6.273, "c": 4.528}, "sites": [["K", "2d", "1/3", "2/3", 0.1481], ["Pt", "1a", 0, 0, 0], ["O", "6g", 0.0762, 0.2976, 0.7497], ["H", "6g", 0.1124, 0.8134, 0.5966]], "relaxed_in": "r²SCAN+rVV10", "starting_structure": "a calculated one, made by putting other elements into a structure from the Materials Project or the Crystallography Open Database and relaxing it with the learned potential PET-OMat"}, "values": {"r²SCAN_gap_without_the_coupling_eV": 3.11, "r²SCAN_gap_with_the_coupling_eV": 3.08, "valence_top_at": "H", "conduction_bottom_at": "near k = (0.49, 0.01, 0.5)", "valence_spin_splitting_meV": 0, "valence_spin_splitting_coefficient_α_eV_Å": 0, "conduction_spin_splitting_meV": 0, "conduction_spin_splitting_coefficient_α_eV_Å": 0}, "ground_state": {"method": "r²SCAN+rVV10", "program": "dft", "energy_above_hull_meV_per_atom": 18, "magnetic_order": "none"}, "notes_on_the_results": {"notes": ["Without the coupling, neither edge is a threefold level that lies clear of the other bands, so no split-off energy is given.", "The remaining notes are on the crystal's structure and ground state.", "The crystal lies 18 meV per atom above another structure of this formula, one from OQMD in space group R-3."]}, "run_times": {"this_property": ["r²SCAN single point, 2 runs (15 atoms): 5 s (80 k-points) and 8 s (252 k-points) on 4 vCPUs (AMD EPYC).", "r²SCAN single point with band energies, 3 runs (15 atoms, 80 k-points): from 5 s (bands at 49 k-points) to 8 s (bands at 38 k-points) on 4 vCPUs (AMD EPYC), summing to 21 s.", "r²SCAN+SOC single point with band energies (15 atoms, 80 k-points, with a search for the band edges over many further k-points): 6 s on 16 vCPUs (AMD EPYC).", "Together these used 3.9 vCPU-minutes."]}}